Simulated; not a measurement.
{"formula": "Y2MgCrO6", "space_group": "P-1", "property": "relaxed structure and formation energy", "method": {"name": "r²SCAN+U (U = 1 eV on Cr)", "program": "dft", "known_error": "On oxides and halides with a U in our tests, it missed measured formation enthalpies by 0.03 eV per atom and volumes by 1% on average. Its competing phases and elements may have used one too. Put on one zero, their energies agreed within 0.13 meV per atom in nine of ten, but about one magnetic run in fifty ended in another state."}, "notes": ["A learned potential took the relaxation's first steps, and DFT finished it. No distortion of lower symmetry was looked for, except any that an order of spins or orbitals brings, so the crystal may be unstable against one.", "The hull is built from a list of measured and predicted phases of these elements, in the same method. Most of those were relaxed by a learned potential and then loosely by DFT, which in a few left the potential's cell as it was.", "The energies of the metals with a U, and of O₂, F₂ and Cl₂, each have a shift that is fitted to measured formation enthalpies.", "A label such as O1 counts that element's sites, in the structure's order.", "The formation energy is relative to hcp Y (ferromagnetic in r²SCAN, unlike the real metal; the moments lower that metal by about 40 meV per Y atom), hcp Mg, Cr's fitted energy and O₂'s fitted energy.", "Its gap is called direct or indirect in the zone of the magnetic cell, which is twice as large as the crystal's primitive cell and folds its bands.", "r²SCAN+U can choose the wrong magnetic order, or give one to a crystal that really has none."], "caution": "Some of these results are doubtful; see the notes after them.", "structure": {"cell": {"a": 5.314, "b": 5.381, "c": 5.362, "alpha": 91.33, "beta": 119.1, "gamma": 119.15}, "sites": [["Y", "2i", 0.4977, 0.7252, 0.2472], ["Mg", "1a", 0, 0, 0], ["Cr", "1g", 0, 0.5, 0.5], ["O", "2i", 0.1204, 0.3187, 0.8103], ["O", "2i", 0.1299, 0.3216, 0.3238], ["O", "2i", 0.4727, 0.8461, 0.7417]], "relaxed_in": "r²SCAN+U (U = 1 eV on Cr)", "before_relaxation": {"source": "a calculated one from the Alexandria database", "space_group": "P-1", "cell": {"a": 5.41, "b": 5.43, "c": 5.443, "alpha": 90.88, "beta": 119.39, "gamma": 119.13}, "sites": [["Y", "2i", 0.4986, 0.7218, 0.2473], ["Mg", "1a", 0, 0, 0], ["Cr", "1g", 0, 0.5, 0.5], ["O", "2i", 0.1267, 0.3206, 0.8124], ["O", "2i", 0.133, 0.3234, 0.3233], ["O", "2i", 0.4712, 0.8493, 0.74]]}}, "values": {"formation_energy_eV_per_atom": -3.192, "energy_above_hull_meV_per_atom": 54, "band_gap_eV": 0.91, "gap_is_direct": false, "least_direct_gap_eV": 0.95, "density_g_per_cm3": 5.29, "volume_Å3_per_atom": 11.0, "magnetic_order": "antiferromagnetic", "kind_of_order_is_decided_in_this_method": false, "net_moment_μB_per_formula_unit": 0.0, "dimensions_of_bonding": 3, "is_polar": false, "nearest_neighbours_Å": {"Cr–O": 1.88, "Mg–O": 2.0, "Y–O": 2.23}, "neighbours": {"Y": "7 O (5 at 2.23 to 2.32 and 2 at 2.76 to 2.80 Å) [1 more O at 3.03 Å]", "Mg": "6 O (2 at 2.00, 2 at 2.01 and 2 at 2.09 Å) [MgO₆ octahedron, angles 86 to 94°]", "Cr": "6 O (2 at 1.88, 2 at 1.90 and 2 at 1.94 Å) [CrO₆ octahedron]", "O1": "1 Cr at 1.94 Å, 1 Mg at 2.01 Å and 2 Y at 2.28 and 2.31 Å", "O2": "1 Cr at 1.88 Å, 1 Mg at 2.00 Å and 2 Y at 2.31 and 2.32 Å", "O3": "1 Cr at 1.90 Å, 1 Mg at 2.09 Å and 3 Y (1 at 2.23, 1 at 2.76 and 1 at 2.80 Å)"}, "shortest_distances_of_other_pairs_Å": {"Y–Cr": 3.18, "Y–Mg": 3.21, "Y–Y": 3.57, "Mg–Cr": 3.75}, "lowest_mixture_of_other_formulas": [{"formula": "Y5Cr2O12", "space_group": "C2", "share_of_atoms": 0.633, "formation_energy_eV_per_atom": -3.315, "structure_is_by_analogy": true}, {"formula": "MgO", "space_group": "Fm-3m", "share_of_atoms": 0.2, "formation_energy_eV_per_atom": -3.047, "structure_is_from": "the Materials Project"}, {"formula": "YCrO3", "space_group": "Pnma", "share_of_atoms": 0.167, "formation_energy_eV_per_atom": -3.226, "structure_is_from": "the Materials Project"}], "energy_above_that_mixture_meV_per_atom": 54}, "notes_on_the_results": {"notes": ["Through its 7 O, Y shares edges with 4 Y, 3 Mg and 3 Cr, and corners with 2 Y, 1 Mg and 1 Cr. Through its 6 O, Mg shares edges with 6 Y, and corners with 2 Y and 6 Cr. Through its 6 O, Cr shares edges with 6 Y, and corners with 2 Y and 6 Mg.", "Another structure of this formula, one from our own calculations in space group P2_1/c, lies 51 meV per atom below the crystal. That structure has a formation energy of −3.244 eV per atom and 10.9 Å³ per atom, and is listed with 20 atoms in its primitive cell. On its own mesh of k-points, that structure's gap is 0.8 eV in r²SCAN+U (a full calculation may find another magnetic order, and a gap that differs by about 1 eV).", "The magnetic order is undecided, since the lowest states are too close to rank with confidence.", "The gap depends on the order: in r²SCAN+U and on the same k-points, another state, with a net moment of 2.0 μB per formula unit, has a gap that is 0.29 eV narrower.", "Occupations of the d shells' natural orbitals, out of 1 for each spin, with U = 1 eV on Cr: Cr, majority 0.98 × 2, 0.43, 0.36, 0.31 and minority 0.34, 0.32, 0.20, 0.15, 0.14.", "The electrons with a U may settle in several states, and this is the lowest that a search found in this cell.", "In our tests on oxides of tetravalent or pentavalent Cr, so narrow a gap in r²SCAN with a U was typically a quarter of HSE06's. So it may be several times too narrow, though the only one that we could set against measurement was too wide."]}, "run_times": {"relaxation_and_ground_state": ["The learned potential PET-OMat, first guess at the structure, which DFT may not use (10 atoms): 8 s on 4 vCPUs (Intel Xeon).", "r²SCAN+U single point, 5 runs: from 12 s (20 atoms, 24 k-points, spin-polarised, light settings) to 22 s (10 atoms, 108 k-points, spin-polarised) on 4 vCPUs (AMD EPYC), summing to 82 s.", "r²SCAN+U single point, 14 runs (spin-polarised): from 9 s (10 atoms, 180 k-points, light settings) to 36 s (20 atoms, 196 k-points) on 16 vCPUs (AMD EPYC), summing to 3.8 min.", "r²SCAN+U search for the lowest filling of the orbitals, 2 runs (spin-polarised, light settings): 11 s (20 atoms, 12 k-points) and 57 s (10 atoms, 3×3×3 k-mesh) on 4 vCPUs (AMD EPYC).", "r²SCAN+U relaxation, 3 runs (10 atoms, spin-polarised): from 20 s (7×7×7 k-mesh, 2 steps) to 31 s (392 k-points, 2 steps) on 16 vCPUs (AMD EPYC), summing to 82 s.", "r²SCAN+U single point with band energies, 2 runs (20 atoms, 196 k-points, spin-polarised): 26 s (bands at 51 k-points) and 40 s (bands at 286 k-points) on 16 vCPUs (AMD EPYC).", "Together these used 1.9 vCPU-hours."]}}